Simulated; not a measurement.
{"formula": "C16H18O8Zn", "space_group": "C2", "property": "spin–orbit splittings at the band edges", "method": {"name": "r²SCAN with spin–orbit coupling", "program": "dft", "known_error": "In our tests on 11 semiconductors with no atom heavier than tellurium, r²SCAN's split-off energies were typically 5% under the measured ones (in Carrier and Wei, arXiv:cond-mat/0403409), while its gaps are usually too narrow, and its spin splittings have had only one test against measurement (Sakano et al., arXiv:1205.3005)."}, "notes": ["The bands, and so the gap, were made self-consistent with spin–orbit coupling, with no atom moved.", "Coordinates of k are in the reciprocal axes of the conventional cell.", "The remaining notes are on the crystal's structure and ground state.", "In a crystal of molecules, the gap in r²SCAN+rVV10 was typically 35 to 45% narrower than by G₀W₀ in our tests."], "values": {"r²SCAN_gap_without_the_coupling_eV": 4.07, "r²SCAN_gap_with_the_coupling_eV": 4.07, "valence_top_at": "near k = (0, 0.58, 0)", "conduction_bottom_at": "zone-boundary point k = (1, 0, −0.5)", "valence_spin_splitting_meV": 0, "conduction_spin_splitting_meV": 0, "conduction_spin_splitting_coefficient_α_eV_Å": "under 0.05"}, "structure": {"cell": {"a": 11.495, "b": 5.111, "c": 13.115, "beta": 100.44}, "sites": [["Zn", "2a", 0, 0.0279, 0], ["H", "4c", -0.0065, 0.4412, 0.6333], ["H", "4c", 0.0339, 0.4456, 0.8952], ["H", "4c", 0.0717, 0.0147, 0.3295], ["H", "4c", 0.0992, 0.7707, 0.7485], ["H", "4c", 0.1026, 0.1395, 0.5341], ["H", "4c", 0.1624, 0.3246, 0.9351], ["H", "4c", 0.1804, 0.6789, 0.4474], ["H", "4c", 0.2049, 0.1224, 0.7771], ["H", "4c", 0.2318, 0.911, 0.8857], ["C", "4c", 0.0887, 0.4567, 0.6396], ["C", "4c", 0.1464, 0.723, 0.1108], ["C", "4c", 0.1487, 0.6464, 0.7051], ["C", "4c", 0.1492, 0.2882, 0.5845], ["C", "4c", 0.1671, -0.0026, 0.3397], ["C", "4c", 0.2282, 0.8097, 0.4046], ["C", "4c", 0.2257, 0.5192, 0.1697], ["C", "4c", 0.2287, 0.1677, 0.2852], ["O", "4c", 0.0372, 0.7363, 0.114], ["O", "4c", 0.0767, 0.284, 0.9195], ["O", "4c", 0.1618, 0.3479, 0.2238], ["O", "4c", 0.1927, 0.8815, 0.0563]], "relaxed_in": "r²SCAN+rVV10", "starting_structure": "a measured one from the Crystallography Open Database"}, "ground_state": {"method": "r²SCAN+rVV10", "program": "dft", "energy_above_hull_meV_per_atom": 170, "magnetic_order": "none"}, "notes_on_the_results": {"notes": ["Without the coupling, neither edge is a threefold level that lies clear of the other bands, so no split-off energy is given.", "Spins at the valence edge: the band's two branches lie within 1 meV of each other. The edge is a valley away from the k-points at which time reversal makes them meet, so it has no linear coefficient.", "Spins at the conduction edge: the band's two branches lie within 1 meV of each other. Near the zone-boundary point k = (1, 0, −0.5) they have no splitting that is linear in k, or one with a coefficient under 0.05 eV Å.", "The remaining notes are on the crystal's structure and ground state.", "Its volume ends 7% smaller than in the measured structure from which it began. The calculation leaves out thermal and zero-point expansion."]}, "run_times": {"this_property": ["r²SCAN single point (43 atoms, 24 k-points): 11 s on 4 vCPUs (AMD EPYC).", "r²SCAN single point (43 atoms, 120 k-points): 19 s on 16 vCPUs (AMD EPYC).", "r²SCAN single point with band energies, 2 runs (43 atoms, 24 k-points): 10 s (bands at 14 k-points) and 19 s (bands at 60 k-points) on 16 vCPUs (AMD EPYC).", "r²SCAN+SOC single point with band energies (43 atoms, 24 k-points, with a search for the band edges over many further k-points): 84 s on 16 vCPUs (AMD EPYC).", "Together these used 36 vCPU-minutes."]}}